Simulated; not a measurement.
{"formula": "Hf4AuC2N", "space_group": "R-3m", "property": "relaxed structure and formation energy", "method": {"name": "r²SCAN", "program": "dft", "known_error": "On alloys and other crystals with few anions or none in our tests, it missed measured formation enthalpies by 0.05 eV per atom and volumes by 1.5% on average. Its competing phases and elements may have used any of our builds. Put on one zero, their energies agreed within 0.13 meV per atom in nine of ten, but about one magnetic run in fifty ended in another state."}, "notes": ["A learned potential took the relaxation's first steps, and DFT finished it. No distortion of lower symmetry was looked for, except any that an order of spins or orbitals brings, so the crystal may be unstable against one.", "The values with spin–orbit coupling rest on a further run, with no atom moved. All the others leave it out.", "The hull is built from a list of measured and predicted phases of these elements, in the same method. Most of those were relaxed by a learned potential and then loosely by DFT, which in a few left the potential's cell as it was.", "In our tests the cohesive energies of 22 transition metals missed by 0.4 eV per atom on average, and a compound carries its elements' errors in proportion.", "The states at the Fermi level are averaged over about 0.1 eV.", "A label such as Hf1 counts that element's sites, in the structure's order.", "Our list of phases has no other structure of this formula, so none was compared."], "values": {"formation_energy_eV_per_atom": -1.18, "energy_above_hull_meV_per_atom": 37, "cohesive_energy_eV_per_atom": 7.29, "band_gap_eV": 0.0, "states_at_fermi_level_per_eV_per_atom": 0.38, "unenhanced_sommerfeld_coefficient_mJ_per_K2_per_mol_of_atoms": 0.91, "density_g_per_cm3": 13.87, "volume_Å3_per_atom": 14.2, "magnetic_order": "none", "formation_energy_with_spin_orbit_eV_per_atom": -1.184, "band_gap_with_spin_orbit_eV": 0.0, "states_at_fermi_level_with_spin_orbit_per_eV_per_atom": 0.38, "dimensions_of_bonding": 3, "is_polar": false, "nearest_neighbours_Å": {"Hf–C": 2.27, "Hf–N": 2.31, "Hf–Au": 2.92}, "neighbours": {"Hf1": "3 C at 2.30 Å, 3 N at 2.31 Å and 12 Hf (3 at 3.19, 6 at 3.26 and 3 at 3.28 Å) [HfC₃N₃ octahedron]", "Hf2": "3 C at 2.27 Å, 3 Au at 2.92 Å and 9 Hf (3 at 3.19 and 6 at 3.26 Å)", "Au": "6 Hf at 2.92 Å and 6 Au at 3.26 Å [cuboctahedron]", "C": "6 Hf (3 at 2.27 and 3 at 2.30 Å)", "N": "6 Hf at 2.31 Å"}, "lowest_mixture_of_other_formulas": [{"formula": "Hf3C2N", "space_group": "Immm", "share_of_atoms": 0.75, "formation_energy_eV_per_atom": -1.428, "structure_is_from": "Alexandria"}, {"formula": "HfAu", "space_group": "P4/nmm", "share_of_atoms": 0.25, "formation_energy_eV_per_atom": -0.584, "structure_is_from": "the Materials Project"}], "energy_above_that_mixture_meV_per_atom": 37}, "structure": {"cell": {"a": 3.263, "c": 36.946}, "sites": [["Hf", "6c", 0, 0, 0.1303], ["Hf", "6c", 0, 0, 0.3938], ["Au", "3a", 0, 0, 0], ["C", "6c", 0, 0, 0.2386], ["N", "3b", 0, 0, 0.5]], "relaxed_in": "r²SCAN", "before_relaxation": {"source": "a calculated one, made by putting other elements into a structure from the Materials Project or the Crystallography Open Database and relaxing it with the learned potential PET-OMat", "space_group": "R-3m", "cell": {"a": 3.269, "c": 36.992}, "sites": [["Hf", "6c", 0, 0, 0.1307], ["Hf", "6c", 0, 0, 0.3943], ["Au", "3a", 0, 0, 0], ["C", "6c", 0, 0, 0.2385], ["N", "3b", 0, 0, 0.5]]}}, "notes_on_the_results": {"notes": ["Through its 3 C and 3 N, Hf1 shares edges with 12 Hf, and corners with 6 Hf (Hf–C/N–Hf 179 to 180°). Through its 3 C, Hf2 shares edges with 3 Hf, and corners with 9 Hf (Hf–C–Hf 92 to 179°). That count leaves out Au.", "The formation energy is relative to hcp Hf, fcc Au, graphite and N₂ molecules.", "No lower state came from starting with parallel or opposed spins."]}, "run_times": {"relaxation_and_ground_state": ["The learned potential PET-MAD, first guess at the structure, which DFT may not use (8 atoms): 13 s on 4 vCPUs (AMD EPYC).", "r²SCAN single point, 13 runs: from 5 s (8 atoms, 289 k-points, light settings) to 58 s (16 atoms, 200 k-points, spin-polarised, light settings) on 4 vCPUs, summing to 4.3 min.", "r²SCAN relaxation, 2 runs (8 atoms): 21 s (1,024 k-points, 5 steps) and 30 s (361 k-points, 6 steps) on 4 vCPUs.", "r²SCAN single point with band energies (8 atoms, 432 k-points, bands at 208 k-points): 38 s on 4 vCPUs (Intel Xeon Platinum 8488C).", "r²SCAN single point with density of states (8 atoms, 196 k-points, 1,568-point k-mesh for the density of states): 55 s on 4 vCPUs (AMD EPYC 7R43).", "r²SCAN+SOC single point with density of states (8 atoms, 196 k-points, 1,568-point k-mesh for the density of states): 82 s on 4 vCPUs (Intel Xeon Platinum 8375C).", "Together these used 33 vCPU-minutes."]}}